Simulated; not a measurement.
{"step": "Ni(dmap)* + H* → Ni* + Hdmap*", "abbreviations": {"Hdmap": "1-dimethylamino-2-propanol, C5H13NO", "dmap": "1-dimethylamino-2-propoxide, C5H12NO"}, "face": "δ-Ni₂Si(100)", "about": "Part of a network of reactions for the thermal atomic layer deposition of Ni2Si on itself. The slab was cut from the crystal at rev-vdW-DF2's lattice (a = 5.016, b = 3.715, c = 7.040 Å), and is 6.9 Å thick, with its lowest 44% of atoms held and Ni outermost. In rev-vdW-DF2 it had the lowest surface energy, by only 1 to 3%, of 57 endings of 9 low-index faces that aren't polar, each in its smallest cell, at chemical potentials midway between those of the film's equilibria with its two neighbouring solids. In rev-vdW-DF2's tests of this slab with Cl, CO and an adatom, a finer k-mesh than the energies' moved an energy of adsorption by up to 0.007 eV (0.5%), a wider cell (where the site was the same) by 0.009 eV (0.7%), and more held layers by 0.07 eV (5.0%), where the percentages are of those energies' mean size. The film is taken to be this form of the crystal, though it may grow in another, or be amorphous.", "method": "Plane-wave PAW DFT in our DFT code. rev-vdW-DF2 made the structures and vibrations, from starts that learned potentials proposed, and r²SCAN+rVV10, optB88-vdW and RPBE are single points on those structures. optB88-vdW is close kin to rev-vdW-DF2, so their agreement shows little, and RPBE has no dispersion, so it binds large fragments too weakly. A star marks what is adsorbed. Each fragment is alone in its cell on a clean face, where a film that grows is crowded and rough. Energies are electronic, with no zero-point energy unless they say so. The slab is Ni48Si24, with its lowest 32 atoms held, in a cell of 1.05 nm² by 25 Å, with a dipole correction. Its k-mesh is 2×2 shifted for structures and 3×3 for energies, which are extrapolated from a Gaussian smearing of 0.2 eV. Each energy had a search for lower electronic states. rev-vdW-DF2's also tested for a magnet, and the other methods have spin only where it found one. Wavenumbers are with the slab held still, so by the reduced mass the stretch of a bond to one of its atoms is too low, by up to about half where that atom is much the lighter. Reactants and products are each at their lowest found, and apart, from runs that aren't among those timed here. Atoms count as bonded within 1.22 times the sum of their covalent radii plus 0.1 Å, and hollows of different stacking aren't told apart.", "search": "The learned potential PET-MAD began 64 scans, and refined the lowest, which it also tried at 24 other places. Another learned potential climbed from 32 copies of the lowest tops. DFT tried 2 of the lowest paths, and a lower one may exist. Moves between sites and conformers are taken to be faster than the step. One calculator jumped between all these structures, which is the likely cause of any warning on its trajectory's energy.", "known_errors": ["Against 15 barriers of small molecules on Ru, Rh, Ir and NiAl, derived from measurements (three are those of functionals that match molecular beams, one of them RPBE), the mean absolute error was 0.41 eV (46% of the mean size) in rev-vdW-DF2, 0.50 (55%) in r²SCAN+rVV10, 0.35 (39%) in optB88-vdW and 0.16 (18%) in RPBE. On average rev-vdW-DF2 put the 7 from the gas 0.56 eV (77%) too low, the 5 splittings on the surface 0.29 eV (31%) too low and the 3 recombinations 0.28 eV (22%) too high. In rev-vdW-DF2, 29 differences between them of over 0.2 eV (0.87 on average) were 58% off, and 86% had the right sign. So rev-vdW-DF2 missed our pass mark (0.2 eV and 25%, with differences under 50% off and 85% right in sign). RPBE met it. Trends between faces are barely tested. No measured case had a halogen, a precursor or a large ligand, or was on Mo or a silicide.", "In all 26 whole reactions that were checked against tabulated enthalpies (of metal halides, carbonyls and RuO₄), all four methods put the way from the gaseous precursor to the film too far uphill, by a mean 1.6 to 1.9 eV a molecule (47% to 57% of the mean size). Their spread doesn't show this error, and how it's shared among the steps is unknown.", "A random 162 steps were searched again on PET-MAD alone, about three times as hard and from another seed. In rev-vdW-DF2 its top was over 0.1 eV lower (about 14% of a typical barrier) in 24, and that much higher in 11. Only 10 of the lower ones were converged saddles that lead to the products, and those were at most 0.5 eV lower.", "As a test of the program alone, VASP made r²SCAN+rVV10 single points on the same structures for 1099 steps of smaller fragments without spin. Its barriers differed from our DFT code's by a mean 0.004 eV (0.6% of their mean size), and by at most 0.03."], "outcome": "The top is a saddle that was converged on DFT's forces, with a negative curvature along its mode. DFT relaxations from its two sides gave the structures before and after it. Those could stop at 0.05 eV/Å, so either may be a shelf and no true minimum. It's the highest point of a path of several stages, not all of which DFT followed.", "top_above_the_reactants_eV": {"rev-vdW-DF2": 1.31, "r²SCAN+rVV10": 1.34, "optB88-vdW": 1.36, "RPBE": 1.32, "range": "0.05 eV, 4% of their mean size (0.05 eV without RPBE)"}, "reaction_energy_eV": {"rev-vdW-DF2": 0.29, "r²SCAN+rVV10": 0.29, "optB88-vdW": 0.32, "RPBE": 0.22, "range": "0.10 eV, 36% of their mean size (0.03 eV without RPBE)", "signs": "agree"}, "rates": {"about": "By transition-state theory, at kT/h over the highest in free energy of the top and the two sides, with no tunnelling, diffusion or count of equivalent paths. Where two fragments meet, a constant is per site, and is to be multiplied by both coverages. The adsorbate's atoms vibrate harmonically on a rigid slab, with imaginary modes and those under 50 cm⁻¹ raised to that, which understates the entropy of what is loosely bound.", "°C": [200, 300, 400], "forward": {"rev-vdW-DF2_zero_point_change_to_the_top_eV": -0.06, "rev-vdW-DF2_prefactor_over_the_top_at_300_°C_per_s": "8.1e+12", "log10_rate_constant_per_s": {"rev-vdW-DF2": [-0.5, 1.9, 3.6], "r²SCAN+rVV10": [-0.8, 1.6, 3.3], "optB88-vdW": [-1.0, 1.4, 3.2], "RPBE": [-0.6, 1.8, 3.5], "range": [0.5, 0.5, 0.4], "range_without_RPBE": [0.5, 0.5, 0.4]}}, "backward": {"rev-vdW-DF2_zero_point_change_to_the_top_eV": -0.21, "rev-vdW-DF2_prefactor_over_the_top_at_300_°C_per_s": "4.7e+12", "log10_rate_constant_per_s": {"rev-vdW-DF2": [3.9, 5.5, 6.6], "r²SCAN+rVV10": [3.6, 5.2, 6.4], "optB88-vdW": [3.7, 5.3, 6.4], "RPBE": [3.2, 4.9, 6.1], "range": [0.7, 0.6, 0.5], "range_without_RPBE": [0.3, 0.3, 0.2]}}}, "in_rev-vdW-DF2": {"apart": {"Ni(dmap)*": "Ni to 3 Ni and 3 Si; O to 1 Ni and 1 Si", "H*": "H to 2 Ni", "Ni*": "Ni to 4 Ni and 3 Si", "Hdmap*": "O to 1 Ni; N to 1 Ni"}, "along_the_path": {"before": {"eV_against_the_top_on_the_structures_mesh": -0.61, "parting_Ni1–N12_Å": 2.06, "forming_O8–H21_Å": 3.98, "bonded": "Ni to 4 Ni and 2 Si; O to 1 Ni; H to 1 Ni"}, "top": {"eV_against_the_top_on_the_structures_mesh": 0.0, "parting_Ni1–N12_Å": 2.06, "forming_O8–H21_Å": 1.57, "bonded": "Ni to 4 Ni and 3 Si; O to 1 Ni; H to 1 Si"}, "after": {"eV_against_the_top_on_the_structures_mesh": -0.71, "parting_Ni1–N12_Å": 2.06, "forming_O8–H21_Å": 0.98, "bonded": "Ni to 4 Ni and 3 Si; O to 1 Ni"}}, "at_the_top": {"bonds_to_the_slab_Å": {"Ni1–Si(s)": [2.31, 2.35, 2.8], "Ni1–Ni(s)": [2.45, 2.61, 2.64, 2.78], "O8–Ni(s)": [1.92], "H21–Si(s)": [1.84]}, "own_bonds_Å": {"C2–C6": 1.53, "C6–O8": 1.41, "C6–C9": 1.55, "Ni1–N12": 2.06, "C9–N12": 1.49, "N12–C13": 1.49, "N12–C17": 1.49, "Ni1–H21": 1.63}, "bader_charge_e": -0.32, "bader_charges_e": {"Ni1": 0.11, "C2": 0.03, "C6": 0.55, "O8": -1.01, "C9": 0.28, "N12": -0.92, "C13": 0.29, "C17": 0.29}, "work_function_eV": {"clean": 4.95, "with_it": 3.92}, "d_band_centre_of_the_bonded_atoms_when_clean_eV": -1.64, "largest_move_of_a_slab_atom_Å": 0.36, "wavenumbers_cm-1": "669i 43 58 75 123 147 156 173 194 206 234 242 267 303 316 345 352 405 420 472 503 640 775 839 880 887 940 962 994 1040 1057 1070 1086 1109 1145 1161 1216 1257 1305 1320 1336 1352 1387 1389 1416 1425 1430 1432 1443 1447 1461 2770 2845 2891 2898 2904 2947 2998 3008 3013 3036 3038 3064", "structure_Å": "Ni1 0.00 0.00 0.48; C2 0.82 2.88 4.15; H3 0.72 3.97 4.11; H4 1.55 2.63 4.94; H5 -0.15 2.46 4.42; C6 1.31 2.38 2.79; H7 2.28 2.88 2.59; O8 0.37 2.74 1.80; C9 1.68 0.87 2.76; H10 2.11 0.61 3.74; H11 2.48 0.71 2.00; N12 0.62 -0.14 2.43; C13 -0.58 0.01 3.29; H14 -0.30 -0.05 4.36; H15 -1.28 -0.80 3.05; H16 -1.06 0.97 3.08; C17 1.21 -1.48 2.69; H18 0.49 -2.25 2.37; H19 2.13 -1.60 2.11; H20 1.44 -1.59 3.76; H21 -0.23 1.51 1.05; Ni(s) -0.21 -0.27 -1.95; Ni(s) 1.45 1.51 -1.35; Si(s) -1.83 -1.99 -0.27; Si(s) 1.95 -0.67 -0.65; Si(s) -0.77 1.84 -0.68; Ni(s) 0.35 -2.34 -0.68; Ni(s) -2.33 0.16 -0.68; Ni(s) 0.83 3.51 0.11"}}, "run_times": ["a search for a fragment's poses with the learned potential PET-MAD (92 atoms): 797 s on 16 vCPUs (AMD EPYC).", "a search for a step's saddles with the learned potential PET-MAD (93 atoms): 4,072 s on 16 vCPUs (AMD EPYC).", "rev-vdW-DF2 search for a saddle and its ends in our DFT code, with the learned potential PET-MAD choosing the steps (93 atoms): 1,170 s on 16 vCPUs (AMD EPYC).", "rev-vdW-DF2 relaxation of a slab in our DFT code (72 atoms): 23 s on 16 vCPUs (AMD EPYC).", "rev-vdW-DF2 single point on a slab in our DFT code, with a search for lower electronic states, 3 runs (72 to 93 atoms): 17 to 731 s each on 16 vCPUs (AMD EPYC, Intel Xeon).", "r²SCAN+rVV10 single point on a slab in our DFT code, with a search for lower electronic states, 2 runs (72 to 93 atoms): 100 to 434 s each on 16 vCPUs (AMD EPYC, Intel Xeon).", "optB88-vdW single point on a slab in our DFT code, with a search for lower electronic states, 2 runs (72 to 93 atoms): 37 to 51 s each on 16 vCPUs (AMD EPYC).", "RPBE single point on a slab in our DFT code, with a search for lower electronic states, 2 runs (72 to 93 atoms): 30 to 86 s each on 16 vCPUs (AMD EPYC, Intel Xeon).", "searches for saddles and their ends with a learned potential, and not DFT (93 atoms): 61 s on one shared H100.", "rev-vdW-DF2 force constants of an adsorbate by finite differences in our DFT code, 4 runs (93 atoms): 389 to 1,365 s each on 16 vCPUs (AMD EPYC, Intel Xeon)."]}